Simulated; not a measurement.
{"formula": "SrCu6Sn2", "space_group": "P4/mmm", "property": "Bader charges", "method": {"name": "r²SCAN, with Bader's analysis of the density", "program": "our DFT code", "known_error": "In our tests on over 100 crystals, our DFT code's and VASP's mean charges of an element differed by 0.01 e in the median, and by about 0.3 e at most, in perchlorates, where our DFT code's match a calculation with all the electrons."}, "notes": ["Sites are numbered by element in the order of the structure's list, and are given only where an element's atoms differ by 0.05 e or more.", "A Bader charge is not an oxidation state: in a salt it's usually smaller, and in an alloy it also counts how the atoms share the space.", "Our own script averages the atoms' charges, and gives any maximum of the density on a bond between two like atoms of a non-metal or metalloid to those atoms.", "Electrons between the atoms, as in an electride, count as an atom's unless the density has a maximum there.", "The values leave out spin–orbit coupling."], "structure": {"cell": {"a": 4.344, "c": 8.376}, "sites": [["Sr", "1a", 0, 0, 0], ["Cu", "1b", 0, 0, 0.5], ["Cu", "1d", 0.5, 0.5, 0.5], ["Cu", "4i", 0, 0.5, 0.3484], ["Sn", "2h", 0.5, 0.5, 0.1766]], "relaxed_in": "r²SCAN", "starting_structure": "a calculated one from the Alexandria database"}, "values": {"mean_charges_e": {"Sr": 1.37, "Cu": -0.09, "Sn": -0.41}, "charges_of_unlike_sites_e": {"Cu1": -0.02, "Cu2": -0.02, "Cu3": -0.12}, "mean_basin_volumes_Å3": {"Sr": 19.4, "Cu": 14.1, "Sn": 27.1}}, "ground_state": {"method": "r²SCAN", "program": "our DFT code", "energy_above_hull_meV_per_atom": 98, "magnetic_order": "none"}, "run_times": {"this_property": ["Our DFT code, r²SCAN single point with Bader charges (9 atoms, 512 k-points): 40 s on 4 vCPUs (Intel Xeon)."]}}